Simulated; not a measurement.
{"formula": "AlTa3S6", "space_group": "P6_3/mcm", "property": "electric field gradients and quadrupole couplings", "method": {"name": "r²SCAN", "program": "dft", "known_error": "In our tests on 74 crystals, 83 quadrupole couplings of various elements lay typically 10% from the measured ones, and within 25% four times in five, though small ones can be far off."}, "notes": ["The gradients are for atoms at rest. Vzz is the tensor's principal value of largest size. A coupling is the size of eQVzz/h, for the isotope's tabulated quadrupole moment Q (Stone, IAEA, INDC(NDS)-0833, 2021). A site's number counts its element's sites in the structure's order.", "Spin–orbit coupling is left out, which can move the gradients at and beside Ta. In our tests it moved some heavy elements' by next to nothing, and Bi's in Bi₂Se₃ by over half."], "caution": "Some of these results are doubtful; see the notes after them.", "values": {"sites": {"Al": {"Vzz_1e21_V_per_m2": -0.73, "asymmetry": 0.0, "Vzz_axis": "along c", "isotope": "27Al", "quadrupole_coupling_size_MHz": 2.58, "highest_NQR_line_MHz": 0.774}, "Ta1": {"Vzz_1e21_V_per_m2": -6.18, "asymmetry": 0.0, "isotope": "181Ta", "quadrupole_coupling_size_MHz": 474, "highest_NQR_line_MHz": 102}, "Ta2": {"Vzz_1e21_V_per_m2": -4.9, "asymmetry": 0.0, "isotope": "181Ta", "quadrupole_coupling_size_MHz": 375, "highest_NQR_line_MHz": 80.4}, "S": {"Vzz_1e21_V_per_m2": 4.27, "asymmetry": 0.25, "isotope": "33S", "quadrupole_coupling_size_MHz": 7.16, "highest_NQR_line_MHz": 3.61}}}, "structure": {"cell": {"a": 5.746, "c": 12.162}, "sites": [["Al", "2b", 0, 0, 0], ["Ta", "2a", 0, 0, 0.25], ["Ta", "4c", "1/3", "2/3", 0.25], ["S", "12k", 0.3347, 0, 0.1197]], "relaxed_in": "r²SCAN", "starting_structure": "a guess, made by putting other elements into another crystal's structure, and relaxing or resizing it with learned potentials"}, "ground_state": {"method": "r²SCAN", "program": "dft", "energy_above_hull_meV_per_atom": 0, "magnetic_order": "none"}, "notes_on_the_results": {"notes": ["By Löwdin's projections, Al's p orbital along the axis of Vzz holds 0.61 electrons, and the two across it 0.57 each on average. These counts move charge from anions to cations, so they compare only between sites with like neighbours, and to about 0.03 electron. In our tests an imbalance of under 0.2 electron followed the gradient poorly.", "At Ta1, Ta2 and S, a coarser mesh of k-points may change the gradient by up to a quarter, or by 0.04 × 10²¹ V/m² where it is small.", "The remaining notes are on the crystal's structure and ground state.", "The ground state's bands, in r²SCAN, touch or overlap only slightly, and that functional can close a real gap."]}, "run_times": {"this_property": ["r²SCAN single point with electric field gradients, 2 runs (20 atoms): 7 s (324 k-points) and 10 s (726 k-points) on 16 vCPUs (AMD EPYC).", "r²SCAN single point (20 atoms, 324 k-points): 11 s on 16 vCPUs (AMD EPYC).", "Together these used 7.5 vCPU-minutes."]}}